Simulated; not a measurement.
{"formula": "Na2Ni2MnO6", "space_group": "C2/m", "property": "band gap", "method": {"name": "HSE06, without phonons or spin–orbit coupling", "program": "dft", "known_error": "In our tests on 44 magnetic insulators of 3d metals, HSE06 missed the measured gap, mostly an edge of absorption, by 0.7 eV on average, and was usually too wide."}, "notes": ["Whether the gap is direct is judged in the zone of the magnetic cell, which is twice as large as the crystal's primitive cell and folds its bands.", "The remaining notes are on the crystal's structure and ground state.", "r²SCAN+U can choose the wrong magnetic order, or give one to a crystal that really has none."], "values": {"band_gap_eV": 2.4, "gap_type": "indirect", "least_direct_gap_eV": 2.48, "sizes_of_the_largest_moments_within_atomic_spheres_μB": {"Mn": 2.63, "Ni": 0.92, "O": 0.12}}, "structure": {"cell": {"a": 5.142, "b": 8.433, "c": 5.726, "beta": 109.51}, "sites": [["Na", "4g", 0, 0.1733, 0], ["Ni", "4h", 0, 0.3336, 0.5], ["Mn", "2c", 0, 0, 0.5], ["O", "4i", 0.2609, 0, 0.3216], ["O", "8j", 0.2112, 0.1679, 0.6919]], "relaxed_in": "r²SCAN+U (U = 2.4 eV on Ni and 1.7 eV on Mn)", "starting_structure": "a calculated one from the Open Quantum Materials Database"}, "ground_state": {"method": "r²SCAN+U", "program": "dft", "energy_above_hull_meV_per_atom": 1, "band_gap_eV": 0.88, "magnetic_order": "antiferromagnetic"}, "run_times": {"this_property": ["HSE06 single point with band energies (22 atoms, 36 k-points, bands at 7 k-points, spin-polarised): 1.7 min on 16 vCPUs (Intel Xeon)."]}}